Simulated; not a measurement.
{"formula": "Fe4Co3", "space_group": "R-3m", "property": "electric field gradients and quadrupole couplings", "method": {"name": "r²SCAN", "program": "dft", "known_error": "In our tests on 74 crystals, none a known magnet or with a U, 83 quadrupole couplings lay typically 10% from the measured ones, but small ones can be far off, and in four salts with nearly degenerate d orbitals Fe's Mössbauer splittings were mostly 1.6 to 3 times too large."}, "notes": ["The gradients are for atoms at rest. Vzz is the tensor's principal value of largest size. A coupling is the size of eQVzz/h, for the isotope's tabulated quadrupole moment Q (Stone, IAEA, INDC(NDS)-0833, 2021). A site's number counts its element's sites in the structure's order.", "The gradients are those of the magnetic state, whose order, uneven filling of the orbitals or slight distortion can give a site a gradient or an asymmetry that the structure's symmetry forbids. Where it makes a site's atoms differ, the largest is given. An NQR line leaves out the hyperfine field of that order, which would split it.", "The remaining notes are on the crystal's structure and ground state.", "r²SCAN puts the magnetic metals Cr, Fe and Co too low in energy beside many of their compounds, so one that has been made can seem unstable, most of all where that element is among its competing phases.", "r²SCAN can give a metal moments that are too large, or that the real one lacks, and can choose the wrong order."], "caution": "Some of these results are doubtful; see the notes after them.", "structure": {"cell": {"a": 4.012, "c": 17.155}, "sites": [["Fe", "6c", 0, 0, 0.143], ["Fe", "6c", 0, 0, 0.4275], ["Co", "3a", 0, 0, 0], ["Co", "6c", 0, 0, 0.286]], "relaxed_in": "r²SCAN", "starting_structure": "a calculated one from the Alexandria database"}, "values": {"sites": {"Fe1": {"Vzz_1e21_V_per_m2": 1.83, "asymmetry": 0.0}, "Fe2": {"Vzz_1e21_V_per_m2": -0.52, "asymmetry": 0.0}, "Co1": {"Vzz_1e21_V_per_m2": -1.92, "asymmetry": 0.0, "Vzz_axis": "along c (towards a neighbouring Fe)", "isotope": "59Co", "quadrupole_coupling_size_MHz": 19.5, "highest_NQR_line_MHz": 4.18}, "Co2": {"Vzz_1e21_V_per_m2": -0.97, "asymmetry": 0.0, "Vzz_axis": "along c (towards a neighbouring Fe)", "isotope": "59Co", "quadrupole_coupling_size_MHz": 9.83, "highest_NQR_line_MHz": 2.11}}}, "ground_state": {"method": "r²SCAN", "program": "dft", "energy_above_hull_meV_per_atom": 89, "magnetic_order": "ferromagnetic"}, "notes_on_the_results": {"notes": ["By Löwdin's projections, Co1's d orbitals hold 7.70 electrons, and dxy + dx²−y² − (dxz + dyz)/2 − dz² is −0.07, with z along the axis of Vzz; Co2's d orbitals hold 7.73 electrons, and dxy + dx²−y² − (dxz + dyz)/2 − dz² is −0.03, with z along the axis of Vzz. These counts move charge from anions to cations, so they compare only between sites with like neighbours, and to about 0.03 electron. A positive imbalance makes Vzz more positive, but uneven p orbitals, which aren't counted, often outweigh it.", "At Fe1 and Fe2, a coarser mesh of k-points may change the gradient by up to a quarter, or by 0.04 × 10²¹ V/m² where it is small.", "The remaining notes are on the crystal's structure and ground state.", "Another structure of this formula, one from Alexandria in space group I4/mmm, lies 83 meV per atom below the crystal."]}, "run_times": {"this_property": ["r²SCAN single point with electric field gradients, 2 runs (7 atoms, spin-polarised): 45 s (2,560 k-points) and 72 s (5,324 k-points) on 16 vCPUs (AMD EPYC).", "r²SCAN single point (7 atoms, 1,323 k-points, spin-polarised): 82 s on 4 vCPUs (AMD EPYC).", "Together these used 37 vCPU-minutes."]}}